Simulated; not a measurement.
{"title": "In (second layer) + Si (top layer) → In (top layer) + Si (second layer), on Si(001)-2×1", "sort": "direct exchange between the top two layers", "process": "epitaxy on Si from the vapour, or its doping, pretreatment or contamination", "equation": "In (second layer) + Si (top layer) → In (top layer) + Si (second layer)", "surface": "Si(001)-2×1: rows of dimers, eight to a cell. It is clean.", "series": [{"series": "direct exchange between the top two layers, as the dopant changes (crystal: Si; face: (001)-2×1; cover: none)", "what_changes": "the dopant", "here": "In"}, {"series": "direct exchange between the top two layers, as the crystal changes (dopant: In; face: (001)-2×1; cover: none)", "what_changes": "the crystal", "here": "Si"}, {"series": "direct exchange between the top two layers, as the strain changes (dopant: In; crystal: Si; face: (001)-2×1; cover: none)", "what_changes": "the strain", "here": "none"}, {"series": "direct exchange between the top two layers, as the top layers change (dopant: In; crystal: Si; face: (001)-2×1; cover: none)", "what_changes": "the top layers", "here": "the crystal's own"}], "method": {"slab": "The slab has 7 atomic layers, and was built at the bulk's r²SCAN+rVV10 lattice constants. Its lowest two layers are held, as is the underside's ending of H. The top's reconstruction and cover were chosen, and weren't tested against others. For this record DFT relaxed all but the 64 held atoms of the slab's 144 (InSi₁₁₁H₃₂), in a periodic cell of 15.37 by 15.37 Å at 90° (2.36 nm²) that is 22.5 Å high.", "dft": "Plane-wave PAW DFT in our DFT code, with a cutoff of 510 eV (around which the plane waves fade out), the single k-point (0.25, 0.25), Gaussian smearing of 0.02 eV and a dipole correction. Structures were converged on r²SCAN+rVV10's own forces, to 0.03 eV/Å unless a doubt says otherwise, by our optimiser, in which a learned potential only chooses the next point. Each energy is then a single point with a search for lower electronic states, magnetic ones included. The values in HSE06-D3(BJ), rev-vdW-DF2 and RPBE are such single points on r²SCAN+rVV10's structures, and not those methods' own minima or saddles. RPBE has no dispersion term, so can put a state that dispersion binds, as it does a large adsorbed molecule, far too high.", "search": "Paths were searched with the potential PET-MAD (PET-MAD-S 1.6, learned from r²SCAN without spin), with D3(BJ) added. It relaxed 32 chains of images to 2 given ends, and found 32 paths, repeats included. DFT's path ran on past the finished exchange, to an end that was little or no lower, and that tail is left out. 3 of the lowest paths were then tried in DFT. The record gives one that runs downhill from the gas if there is one, and otherwise the lowest, preferring those without side reactions. Each saddle has a negative curvature in DFT, and was followed down on both sides. A lower path, or another reaction altogether, may exist.", "zero_point_terms": "They are harmonic, from the vibrations of 7 atoms at and around the reacting bonds, with all the others held. Each is for r²SCAN+rVV10's own states, and needn't suit a method whose value is between others.", "warnings": "The optimiser's points go through the program's interface for dynamics, which can warn of a trajectory's energy whenever the search jumps to an unrelated structure. A real change of electronic state at a given structure shows against its single point, and is then listed as a doubt."}, "known_errors": ["This sort of step hasn't been checked against measurements. Where 17 of our saddles' energies from the gas were set against experiments, mostly for small molecules on silicon and metals, r²SCAN+rVV10 was off by 0.38 eV on average (70% of their mean size), and too low in 16. On the same structures the error was 0.30 eV (55%) in rev-vdW-DF2, 0.28 eV (51%) in RPBE.", "In 94 random steps of this kind, a second search with two to four times the tries found a path more than 0.1 eV lower, or one with no barrier, in 6, where barriers averaged 1.0 eV. Six slower ones hadn't ended, and neither search can find a mechanism that wasn't among its routes.", "On our structures, mostly of non-metals, VASP's single points repeated 133 of r²SCAN+rVV10's barriers to 0.008 eV on average (1% of their mean size), and 159 reaction energies to 0.012 eV (1%). A finer k-mesh moved such values by under 0.01 eV on average (under 1%), and by 0.17 eV at most.", "Energies are electronic ones, extrapolated to no smearing, with no zero-point, thermal or entropy terms and no spin–orbit coupling. They hold for this slab and coverage, and the slab's size wasn't varied for this case."], "doubts": ["Some of these results are doubtful; see the notes after them."], "reacting_bonds": {"site_and_mechanism": "the two bonded atoms swap places directly, with no adatom or vacancy to help"}, "outcome": "Two saddles were found on the path.", "values": [{"quantity": "barrier", "definition": "The energy of saddle 1 less that of the surface before the step. It's the path's largest rise from a minimum to a later saddle.", "eV": {"r²SCAN+rVV10": 1.06, "HSE06-D3(BJ)": 1.15, "rev-vdW-DF2": 0.79, "RPBE": 0.71}, "agreement": "The slab's 3 methods with dispersion span 0.36 eV, or 34% of r²SCAN+rVV10's value.", "zero_point_term_to_add_eV": {"r²SCAN+rVV10": -0.04}}, {"quantity": "reverse barrier", "definition": "The energy of saddle 1 less that of the path's end. It's the largest such rise on the way back from the path's end.", "eV": {"r²SCAN+rVV10": 1.72, "HSE06-D3(BJ)": 1.85, "rev-vdW-DF2": 1.44, "RPBE": 1.37}, "agreement": "The slab's 3 methods with dispersion span 0.41 eV, or 24% of r²SCAN+rVV10's value.", "zero_point_term_to_add_eV": {"r²SCAN+rVV10": -0.04}}, {"quantity": "reaction energy", "definition": "The energy of the path's end less that of the surface before the step. It's negative where the step releases energy. The product is the minimum in which this path ends, and may not be the lowest.", "eV": {"HSE06-D3(BJ)": -0.69, "rev-vdW-DF2": -0.65, "RPBE": -0.66}, "zero_point_term_to_add_eV": {"r²SCAN+rVV10": 0.01}}], "rate_constants": {"about": "log₁₀ of rates in s⁻¹ over one saddle at one site, by harmonic transition-state theory. Each takes its method's energies, and r²SCAN+rVV10's quantum vibrations of the atoms that the zero-point terms cover, with those under 50 cm⁻¹ raised to that. The spread is that of the methods with dispersion. It isn't the whole error, since tunnelling, other paths, anharmonic motion and the other atoms' entropy are left out. None is given where a barrier is too low for the theory, or from a molecule that the method binds by under 3kT. They haven't been checked against measurements, and aren't rates of growth or etching.", "tables": [{"of": "From the surface before the step over saddle 1.", "rates": [{"celsius": 400, "log10_per_second": {"r²SCAN+rVV10": 5.5, "HSE06-D3(BJ)": 4.8, "rev-vdW-DF2": 7.5, "RPBE": 8.1}, "spread_in_decades": 2.7}, {"celsius": 600, "log10_per_second": {"r²SCAN+rVV10": 7.3, "HSE06-D3(BJ)": 6.8, "rev-vdW-DF2": 8.9, "RPBE": 9.3}, "spread_in_decades": 2.1}, {"celsius": 800, "log10_per_second": {"r²SCAN+rVV10": 8.5, "HSE06-D3(BJ)": 8.0, "rev-vdW-DF2": 9.7, "RPBE": 10.1}, "spread_in_decades": 1.7}, {"celsius": 1000, "log10_per_second": {"r²SCAN+rVV10": 9.2, "HSE06-D3(BJ)": 8.9, "rev-vdW-DF2": 10.3, "RPBE": 10.6}, "spread_in_decades": 1.4}]}, {"of": "Backwards from the path's end over saddle 1.", "rates": [{"celsius": 400, "log10_per_second": {"r²SCAN+rVV10": 0.8, "HSE06-D3(BJ)": -0.1, "rev-vdW-DF2": 2.9, "RPBE": 3.5}, "spread_in_decades": 3.0}, {"celsius": 600, "log10_per_second": {"r²SCAN+rVV10": 3.7, "HSE06-D3(BJ)": 3.0, "rev-vdW-DF2": 5.4, "RPBE": 5.8}, "spread_in_decades": 2.4}, {"celsius": 800, "log10_per_second": {"r²SCAN+rVV10": 5.6, "HSE06-D3(BJ)": 5.0, "rev-vdW-DF2": 6.9, "RPBE": 7.3}, "spread_in_decades": 1.9}, {"celsius": 1000, "log10_per_second": {"r²SCAN+rVV10": 6.9, "HSE06-D3(BJ)": 6.4, "rev-vdW-DF2": 8.0, "RPBE": 8.3}, "spread_in_decades": 1.6}]}]}, "notes": ["Where two minima follow each other on the path, the saddle between them wasn't located. They can differ in conformation or in bonding.", "HSE06-D3(BJ)'s values are less sure, since the program warned of the surface before the step, saddle 1, saddle 2 and the path's end (dispersion reference change)."], "states": {"about": "All of these are r²SCAN+rVV10's, unless a key names another method. An atom's number is its place in the cell, and a bonded neighbour is any atom within about 1.3 times the sum of the covalent radii, which at a saddle can be a mere contact. Energies count from the surface before the step, with any arriving gas far away. An imaginary wavenumber is from DFT's curvature along a direction that the optimiser's model gave, so its size is a lower limit. Bader's charges are left out where their basins were doubtful, and on a slab with covalent bonds between like atoms, where their signs can mislead. Löwdin's are on another scale, and are too positive by the electrons that their orbitals miss, as their mean shows. Atoms' moments are Hirshfeld's. A slab's gap and edges are those of the whole thin slab at its k-points, surface states and underside included, so they aren't the material's own. Those points omit Γ, so they can overstate even the slab's gap, and serve only to compare states. The dipole is the whole cell's, and is positive where its positive end is on top.", "in_order": [{"state": "the surface before the step", "is": "a minimum", "energy_eV": 0.0, "bonded_neighbours_Å": {"In23": "Si11 2.51, Si7 2.54, Si38 2.58, Si39 3.03", "Si11": "Si12 2.33, Si27 2.35, Si39 2.63, In23 2.51"}, "loewdin_charges_e": {"In23": 0.13, "Si11": 0.03, "mean of all atoms": 0.04}, "moments_muB": {"cell": 1.0, "Si12": 0.5}, "gap_eV": {"r²SCAN+rVV10": 0.6, "HSE06-D3(BJ)": 0.95}, "band_edges_from_the_vacuum_eV": {"r²SCAN+rVV10": {"highest_filled": -5.27, "lowest_empty": -4.67}, "HSE06-D3(BJ)": {"highest_filled": -5.42, "lowest_empty": -4.47}}, "dipole_e_Å": -0.26}, {"state": "the path's start", "is": "a minimum", "energy_eV": 0.0}, {"state": "saddle 1", "is": "a saddle", "energy_eV": 1.06, "imaginary_wavenumber_per_cm": 124, "bonded_neighbours_Å": {"In23": "Si11 2.48, Si7 2.50", "Si11": "Si27 2.40, Si39 2.42, Si12 2.69, Si38 2.74, In23 2.48"}, "loewdin_charges_e": {"In23": 0.34, "Si11": 0.0, "mean of all atoms": 0.04}, "moments_muB": {"cell": 1.0, "Si12": 0.3, "Si8": 0.15}, "gap_eV": {"r²SCAN+rVV10": 0.3, "HSE06-D3(BJ)": 0.54}, "dipole_e_Å": -0.17, "other_bonds_since_the_reactants": "Si11–Si38 formed, and In23–Si38 parted"}, {"state": "intermediate 1", "is": "a minimum", "energy_eV": 0.89, "other_bonds_since_the_reactants": "Si11–Si38 formed, and Si11–Si12 and In23–Si38 parted"}, {"state": "intermediate 2", "is": "a minimum", "energy_eV": 0.76, "other_bonds_since_the_reactants": "Si11–Si38, Si12–In23 and In23–Si24 formed, and Si11–Si12 and In23–Si38 parted"}, {"state": "saddle 2", "is": "a saddle", "energy_eV": 0.81, "imaginary_wavenumber_per_cm": 67, "bonded_neighbours_Å": {"In23": "Si12 2.68, Si11 2.68, Si7 2.77, Si24 3.08, Si8 3.23", "Si11": "Si39 2.38, Si38 2.39, Si27 2.68, In23 2.68"}, "loewdin_charges_e": {"In23": 0.33, "Si11": -0.03, "mean of all atoms": 0.04}, "moments_muB": {"cell": 1.0, "Si8": 0.19, "Si12": 0.14, "Si3": 0.13}, "gap_eV": {"r²SCAN+rVV10": 0.32, "HSE06-D3(BJ)": 0.52}, "dipole_e_Å": -0.12, "other_bonds_since_the_reactants": "Si11–Si38, Si12–In23 and In23–Si24 formed, and Si11–Si12 and In23–Si38 parted"}, {"state": "the path's end", "is": "a minimum", "bonded_neighbours_Å": {"In23": "Si11 2.57, Si27 2.58, Si12 2.62", "Si11": "Si7 2.36, Si39 2.36, Si38 2.37, In23 2.57"}, "loewdin_charges_e": {"In23": 0.24, "Si11": -0.03, "mean of all atoms": 0.04}, "moments_muB": {"cell": 1.0, "Si15": 0.45}, "gap_eV": {"r²SCAN+rVV10": 0.44, "HSE06-D3(BJ)": 0.71}, "dipole_e_Å": -0.18, "other_bonds_since_the_reactants": "Si7–Si11, Si11–Si38, Si12–In23 and In23–Si27 formed, and Si7–In23, Si11–Si12, Si11–Si27 and In23–Si38 parted"}]}, "structures": {"about": "Positions in Å of the reacting groups and the atoms that hold them, with the vacuum along +z. The slab is periodic in its plane, so two bonded atoms may be printed a cell apart. The minima and saddles are r²SCAN+rVV10's.", "the path's start": "Si7 8.48 3.29 15.57; Si8 10.54 3.76 14.59; Si11 8.58 7.43 14.44; Si12 10.85 7.69 14.91; In23 7.38 5.23 14.35; Si24 11.55 5.75 13.83; Si27 7.85 9.54 13.68; Si38 5.64 5.70 12.51; Si39 9.62 6.02 12.48", "saddle 1": "Si7 8.71 2.83 15.80; Si8 10.64 3.69 14.66; Si11 7.99 7.06 13.84; Si12 10.44 7.58 14.83; In23 7.65 5.00 15.17; Si24 11.52 5.72 13.90; Si27 7.73 9.43 13.60; Si38 5.85 5.87 12.59; Si39 9.62 5.94 12.45", "saddle 2": "Si7 8.41 3.96 15.17; Si8 10.65 3.84 14.52; Si11 7.75 6.55 13.65; Si12 11.74 7.59 15.39; In23 9.33 6.49 15.81; Si24 11.52 5.86 13.73; Si27 7.77 9.23 13.61; Si38 5.76 5.85 12.54; Si39 9.61 5.93 12.29", "the path's end": "Si7 8.32 3.80 15.24; Si8 10.54 3.86 14.53; Si11 7.76 5.60 13.83; Si12 11.36 7.66 15.44; In23 8.77 7.66 14.99; Si24 11.47 5.89 13.85; Si27 7.71 9.68 13.79; Si38 5.77 5.75 12.56; Si39 9.59 5.76 12.34"}, "notes_on_the_results": {"doubts": ["As relaxed, the path's start differs from the surface as it was built and described: it has gained 1 Si–Si bond."]}, "run_times": ["r²SCAN+rVV10 relaxation in our DFT code, with the learned potential PET-MAD choosing the steps, 5 runs (144 atoms): 309 to 520 s each on 16 vCPUs (AMD EPYC, Intel Xeon).", "r²SCAN+rVV10 single point in our DFT code, with a search for lower electronic states, 11 runs (144 atoms): 102 to 386 s each on 16 vCPUs (AMD EPYC).", "search for the step's paths with the learned potential PET-MAD and D3(BJ) (144 atoms): 3,107 s on 16 vCPUs (Intel Xeon).", "r²SCAN+rVV10 search for saddles and their ends in our DFT code, with the learned potential PET-MAD choosing the steps (144 atoms): 9,613 s on 16 vCPUs (AMD EPYC).", "rev-vdW-DF2 single point in our DFT code, with a search for lower electronic states (144 atoms): 167 s on 16 vCPUs (AMD EPYC).", "RPBE single point in our DFT code, with a search for lower electronic states (144 atoms): 111 s on 16 vCPUs (AMD EPYC).", "HSE06-D3(BJ) single point in our DFT code, with a search for lower electronic states (144 atoms): 23 s on one H200.", "rev-vdW-DF2 single points on 3 structures in our DFT code, with a search for lower electronic states (144 atoms): 407 s on 16 vCPUs (AMD EPYC).", "RPBE single points on 3 structures in our DFT code, with a search for lower electronic states (144 atoms): 406 s on 16 vCPUs (AMD EPYC).", "HSE06-D3(BJ) single points on 3 structures in our DFT code, with a search for lower electronic states (144 atoms): 58 s on one H200.", "r²SCAN+rVV10 force constants by finite differences in our DFT code, 4 runs (144 atoms): 1,132 to 1,695 s each on 16 vCPUs (AMD EPYC, Intel Xeon)."]}